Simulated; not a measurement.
{"formula": "CaAgSb", "space_group": "P6_3mc", "property": "refractive index and optical absorption", "method": {"name": "r²SCAN+rVV10 by independent particles, moved to HSE06's gap, without excitons, local fields, phonons or spin–orbit coupling", "program": "dft", "known_error": "In our tests on 54 crystals with direct gaps over 1.2 eV, it missed the refractive index measured below the gap by 3% on average, while Abbe numbers were about a quarter too high, and absorption near the edge was often only half the measured."}, "notes": ["If p, d or f levels of Sb form a band edge, spin–orbit coupling mixes them, which can brighten a weak or forbidden transition, though not one that parity forbids, and can shrink the spread between polarisations.", "The onsets share the error of HSE06's gap. In our tests on 80 compounds of Cu or Ag, HSE06 missed the measured gap by 0.35 eV on average, and was usually too narrow.", "The remaining notes are on the crystal's structure and ground state.", "With spin–orbit coupling a gap in r²SCAN+rVV10 is usually too narrow, so it needn't be nearer the real one than the gap without."], "caution": "Some of these results are doubtful; see the notes after them.", "values": {"refractive_index_at_long_wavelengths": 3.6, "electronic_permittivity": 13.0, "refractive_index_at_589_nm": 4.38, "refractive_index_at_589_nm_by_polarisation": {"across c": 4.35, "along c": 4.45}, "birefringence_at_long_wavelengths": 0.051, "birefringence_at_589_nm": 0.099, "abbe_number": null, "onset_of_direct_absorption_at_1_per_μm_eV": 1.27, "onset_above_band_gap_eV": 0.71, "onset_of_direct_absorption_at_10_per_μm_eV": 1.75, "direct_absorption_at_589_nm_per_μm": 20, "efficiency_of_an_ideal_solar_cell_0.5_μm_thick_by_direct_absorption_percent": 9.4}, "structure": {"cell": {"a": 4.718, "c": 7.642}, "sites": [["Ca", "2a", 0, 0, 0], ["Ag", "2b", "1/3", "2/3", 0.1928], ["Sb", "2b", "1/3", "2/3", 0.7847]], "relaxed_in": "r²SCAN+rVV10", "starting_structure": "a calculated one from the Open Quantum Materials Database"}, "ground_state": {"method": "r²SCAN+rVV10", "program": "dft", "energy_above_hull_meV_per_atom": 6, "magnetic_order": "none"}, "notes_on_the_results": {"notes": ["Every transition is moved up by 0.28 eV, which makes the least direct gap 1.14 eV, as in HSE06. The band gap in HSE06 is 0.56 eV, and without phonons nothing is absorbed between the two.", "The transition across r²SCAN+rVV10's least direct gap, at Γ, is forbidden or nearly so: its Kane energy 2|p|²/m is under 0.01 eV. The first transition at that point whose mean Kane energy is 1 eV or more lies 0.11 eV higher.", "Some polarisation reaches 1 per μm at 1.26 eV, and at 1.45 eV all of them do, a spread of 0.19 eV. By axis, it is first reached at 1.26 eV across c and 1.45 eV along c.", "Up to 8 eV, the mean ε₂, smoothed, has a peak of 33 at 3.1 eV.", "Light of 589 nm lies above the direct gap, so the index there is the real part of a complex one, which we haven't tested and which can change fast with the wavelength. The mean index rises by 0.1876 from 656 to 486 nm, for an Abbe number of 18.0, which doesn't count, since the crystal absorbs at or near those wavelengths.", "Sunlight (AM1.5G) offers 64.5 mA/cm² above the band gap of 0.56 eV, of which a film 500 nm thick on a mirror, with no reflection at its front, absorbs 36.8 by direct transitions. With only the radiative loss of a perfect absorber with that gap, a film's efficiency would be 9.4%. With so indirect a gap a real film also absorbs with a phonon's help, as silicon does, and could be far more efficient.", "Spin–orbit coupling, which is left out, narrows the least direct gap by 0.21 eV, and may move the onsets by as much. A solar cell's efficiency could be far from this one.", "The remaining notes are on the crystal's structure and ground state.", "The crystal lies 6 meV per atom above another structure of this formula, one built by analogy with a form of CaAgAs, in space group P-62m.", "In r²SCAN+rVV10, a gap as narrow as this crystal's is often half the real one, or less."]}, "run_times": {"this_property": ["HSE06 single point (6 atoms, 144 k-points): 18 s on 16 vCPUs (AMD EPYC).", "r²SCAN+rVV10 single point with independent-particle optics, 2 runs (6 atoms, 320 k-points): 21 s (1 k-point for the optics, 20 empty bands) and 5.5 min (38 empty bands) on 4 vCPUs (AMD EPYC).", "Together these used 28 vCPU-minutes."]}}